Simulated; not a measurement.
{"material": "amorphous SiO₂/largely crystalline HfO₂ with an oxide layer of 75% B and 25% Hg", "family": "dipole layers between amorphous silica and largely crystalline hafnia", "design": {"dopant": "Hg", "codopant": "B", "share": 75}, "added_cations_1e14_per_cm2": {"B": 5.44, "Hg": 1.81}, "method": "Learned potentials made this structure. NEP89 quenched the two films, and PET-MAD relaxed them, and then, with every mass set to 25 u, melted the middle of the stack at 5000 K, held it at 3200 K for 4.5 ps, cooled it to 1400 K in 9 ps and then to 100 K, and relaxed it. r²SCAN at 500 eV (PAW, Γ point, dipole correction) then relaxed it for up to 12 steps, towards 0.12 eV/Å. Atoms tagged 0 stayed where the potentials put them, and those tagged 2 moved as one body. The undoped stacks' and crystalline oxides' values were calculated beforehand in the DFT code, with the same PAW files. A threshold shift is the vacuum step of a blank, which is the same stack with a layer of HfO₂, less this stack's.", "check_against_measurements": "This method missed its check: for six elements, differences between mean shifts were 0.32 V off, where 0.25 was allowed and predicting no change gives 0.44. That supports a large change's direction, and not its size. The other quantities are unchecked. No measured shift was compared for B. No measured shift was compared for Hg.", "limits": "There is no silicon channel, gate metal or fixed charge, and the layer was put at the interface by hand. The potentials have no explicit long-range electrostatics. PET-MAD's energies favour large dipoles more than r²SCAN's do, so it probably exaggerates differences between layers. The slab's free faces can set its gap. The melt's height is fixed by an assumed volume for each oxide, which the added thickness mostly repeats.", "note": "This is one small glass. Its step scatters from glass to glass by 0.6 to 1.2 V, depending on the layer, so only the mean of many is a prediction. A state's shares are as the DFT code divides it among the atoms, and another division would give other shares.", "zero_of_the_shifts": "The blank only adds HfO₂ to HfO₂, which should shift nothing, yet its vacuum step lies 0.26 ± 0.05 V from that of the stack with no layer, for an unknown cause. So the zero of these shifts is unsure by about that much, and those from the blank were mostly more negative than the measured ones.", "threshold_shift_of_all_cells_V": {"mean": -0.563, "standard_error": 0.1, "cells": 96, "mean_from_the_stack_with_no_layer": -0.303}, "r2SCAN": {"vacuum_step_hafnia_less_silica_eV": 0.308, "slab_gap_eV": 3.089, "highest_filled_state_shares": {"O": 0.95, "Si": 0.0, "Hf": 0.05, "Hg": 0.0, "B": 0.01}, "lowest_empty_state_shares": {"O": 0.51, "Si": 0.02, "Hf": 0.03, "Hg": 0.38, "B": 0.06}, "threshold_shift_V": -1.056, "largest_force_left_eV_per_angstrom": 0.117, "dopants": {"B": {"effective_coordination_number": 2.95, "oxygen_bond_angstrom": 1.374, "share_of_its_oxygens_on_Si": 0.2, "share_of_its_oxygens_on_Hf": 0.47}, "Hg": {"effective_coordination_number": 2.22, "oxygen_bond_angstrom": 2.044, "share_of_its_oxygens_on_Si": 0.0, "share_of_its_oxygens_on_Hf": 0.6}}, "Si_O_Si_bridges": 46, "oxygens_on_one_Si": 4, "O_O_bonds": 0}, "structure_from_the_learned_potentials": {"cell_angstrom": [10.5, 10.5, 29.0], "elements": "O Si Si O Si Si O O O O O O O O Si Si O Si O O Si O Si O O O O O O O O O Si Si Si Si O Si O O O O O O O O O Si Si Si O O Si O Si Si Si O O Si O Si O O O O O O O O Si O O O O Hf O Hf Hf O O Hf O O Hf O O O O O O O O O Hf O O O O Hf Hf O Hf Hf Hf O O Hf O Hf O O Hf Hf Hf O Hf O Hf Hf O Hf O O O O O O O O O O O O Hf O O Hf O O Hf Hf O O O Hg B B O B O B O O Hg O O O O B O O B", "tags": "0011110101001001111010101000011110000011100111111000010001011110000010012121122121112112222211121212122112222122222112121111111221211112222112121111111111111111111", "positions_angstrom": [[3.792, 8.636, 7.844], [7.759, 6.128, 6.111], [9.753, 1.069, 9.566], [5.832, 9.152, 12.392], [0.106, 8.662, 9.132], [2.257, 9.466, 11.178], [2.529, 9.743, 5.915], [3.889, 5.089, 9.987], [0.84, 8.974, 7.718], [9.72, 7.317, 9.22], [9.82, 1.981, 8.246], [0.315, 0.647, 6.226], [1.174, 8.608, 10.367], [5.934, 2.507, 5.82], [5.158, 8.145, 8.585], [5.754, 0.274, 12.099], [8.454, 1.304, 10.487], [3.183, 1.217, 9.242], [4.357, 0.776, 12.704], [5.305, 6.587, 8.203], [0.675, 1.284, 12.154], [7.894, 6.068, 7.722], [5.459, 5.094, 12.632], [7.062, 10.428, 5.775], [6.522, 3.067, 9.899], [6.581, 5.103, 5.663], [7.075, 1.338, 7.973], [5.059, 8.904, 5.537], [7.426, 7.683, 5.702], [5.066, 8.13, 10.184], [3.274, 8.558, 12.036], [5.945, 0.558, 10.501], [7.503, 4.088, 10.736], [0.003, 4.905, 6.25], [1.467, 10.311, 7.0], [2.9, 5.617, 6.044], [6.392, 8.9, 7.842], [5.436, 4.038, 6.128], [4.395, 3.933, 12.175], [4.898, 6.639, 12.567], [9.701, 1.242, 12.812], [0.161, 3.307, 6.096], [8.515, 2.015, 5.924], [6.605, 5.195, 11.48], [1.539, 10.404, 12.363], [0.513, 1.478, 10.553], [3.03, 2.586, 10.126], [8.32, 1.681, 12.067], [6.097, 1.602, 9.252], [7.073, 1.446, 6.354], [10.377, 5.223, 7.849], [4.625, 1.343, 8.552], [3.629, 8.592, 6.208], [8.644, 4.862, 9.874], [6.535, 8.962, 6.204], [9.963, 1.967, 6.626], [4.356, 5.309, 8.468], [2.036, 9.026, 14.679], [9.2, 5.596, 5.529], [3.309, 3.94, 10.963], [3.09, 10.447, 10.235], [4.815, 8.049, 11.78], [9.694, 9.98, 9.327], [1.372, 5.433, 5.576], [4.016, 4.548, 5.457], [2.956, 5.472, 7.669], [5.168, 4.098, 7.743], [2.117, 0.875, 8.073], [8.208, 3.294, 11.995], [3.246, 7.139, 5.636], [9.157, 5.873, 8.702], [7.069, 0.977, 12.778], [4.264, 7.49, 23.543], [4.372, 6.146, 15.892], [0.767, 10.304, 23.498], [5.929, 10.232, 19.379], [2.68, 5.104, 17.146], [0.766, 3.684, 22.008], [4.267, 8.936, 22.021], [7.384, 3.635, 19.898], [6.018, 5.099, 21.527], [2.634, 4.796, 19.309], [7.749, 6.324, 19.531], [1.616, 6.72, 14.53], [4.265, 3.683, 22.01], [1.579, 2.334, 13.007], [1.927, 4.33, 11.765], [6.018, 10.349, 21.537], [0.765, 5.05, 23.483], [7.764, 10.303, 23.498], [7.768, 5.05, 23.483], [2.516, 5.098, 21.527], [0.615, 3.001, 16.259], [4.746, 10.057, 15.201], [2.493, 0.498, 19.585], [7.763, 2.246, 23.539], [6.297, 1.257, 17.856], [7.763, 7.49, 23.542], [2.73, 10.039, 17.882], [6.015, 6.346, 23.113], [0.164, 2.765, 18.195], [4.264, 2.244, 23.541], [0.766, 8.937, 22.024], [9.643, 10.314, 19.27], [3.126, 0.071, 14.165], [2.516, 2.569, 21.726], [9.516, 7.823, 21.732], [7.766, 8.937, 22.022], [9.514, 10.35, 21.542], [4.43, 0.526, 17.095], [6.015, 7.823, 21.73], [2.515, 10.35, 21.539], [9.515, 6.344, 23.113], [9.514, 1.102, 23.122], [2.515, 6.345, 23.113], [2.409, 2.796, 18.143], [9.62, 5.766, 19.222], [0.766, 2.246, 23.538], [7.361, 2.984, 18.036], [6.015, 1.098, 23.12], [1.026, 9.209, 19.861], [2.644, 7.96, 18.975], [0.682, 4.033, 19.766], [9.82, 9.305, 17.624], [9.839, 6.944, 17.655], [2.912, 1.303, 15.658], [4.342, 1.098, 19.216], [9.515, 2.571, 21.728], [4.27, 10.302, 23.495], [6.099, 4.484, 17.79], [4.267, 5.049, 23.484], [10.129, 5.446, 14.16], [0.094, 8.129, 15.735], [4.142, 9.112, 19.982], [5.948, 5.399, 19.467], [9.516, 5.098, 21.526], [6.014, 2.57, 21.727], [7.764, 3.685, 22.009], [2.516, 7.824, 21.731], [4.323, 3.965, 19.97], [2.571, 3.269, 16.185], [2.516, 1.1, 23.121], [7.802, 9.557, 19.823], [0.766, 7.49, 23.542], [1.332, 6.473, 19.388], [4.842, 8.047, 15.524], [1.756, 3.713, 12.977], [5.838, 3.734, 15.164], [5.359, 9.38, 17.695], [10.086, 8.112, 17.025], [4.659, 3.251, 15.583], [0.94, 5.57, 14.334], [4.04, 6.419, 19.233], [2.736, 7.474, 17.045], [8.731, 4.278, 14.991], [5.999, 4.643, 14.076], [9.199, 4.204, 17.981], [9.007, 1.541, 18.314], [7.083, 3.294, 15.7], [1.236, 7.978, 15.037], [0.662, 1.259, 19.512], [1.81, 4.39, 14.175], [3.276, 6.274, 16.682]]}, "structure_after_r2SCAN": {"cell_angstrom": [10.5, 10.5, 29.0], "elements": "O Si Si O Si Si O O O O O O O O Si Si O Si O O Si O Si O O O O O O O O O Si Si Si Si O Si O O O O O O O O O Si Si Si O O Si O Si Si Si O O Si O Si O O O O O O O O Si O O O O Hf O Hf Hf O O Hf O O Hf O O O O O O O O O Hf O O O O Hf Hf O Hf Hf Hf O O Hf O Hf O O Hf Hf Hf O Hf O Hf Hf O Hf O O O O O O O O O O O O Hf O O Hf O O Hf Hf O O O Hg B B O B O B O O Hg O O O O B O O B", "tags": "0011110101001001111010101000011110000011100111111000010001011110000010012121122121112112222211121212122112222122222112121111111221211112222112121111111111111111111", "positions_angstrom": [[3.792, 8.636, 7.844], [7.759, 6.128, 6.111], [9.748, 1.083, 9.574], [5.748, 9.204, 12.403], [0.076, 8.693, 9.131], [2.227, 9.521, 11.194], [2.529, 9.743, 5.915], [3.922, 5.103, 9.982], [0.84, 8.974, 7.718], [9.711, 7.33, 9.198], [9.82, 1.981, 8.246], [0.315, 0.647, 6.226], [1.093, 8.705, 10.397], [5.934, 2.507, 5.82], [5.158, 8.145, 8.585], [5.754, 0.311, 12.055], [8.466, 1.338, 10.498], [3.183, 1.222, 9.245], [4.357, 0.927, 12.528], [5.305, 6.587, 8.203], [0.683, 1.373, 12.149], [7.894, 6.068, 7.722], [5.446, 5.136, 12.614], [7.062, 10.428, 5.775], [6.513, 3.061, 9.898], [6.581, 5.103, 5.663], [7.075, 1.338, 7.973], [5.059, 8.904, 5.537], [7.426, 7.683, 5.702], [5.098, 8.152, 10.178], [3.213, 8.514, 11.945], [6.003, 0.513, 10.452], [7.488, 4.096, 10.729], [0.003, 4.905, 6.25], [1.467, 10.311, 7.0], [2.9, 5.617, 6.044], [6.392, 8.9, 7.842], [5.436, 4.038, 6.128], [4.36, 3.971, 12.184], [4.885, 6.664, 12.528], [9.716, 1.299, 12.814], [0.161, 3.307, 6.096], [8.515, 2.015, 5.924], [6.57, 5.202, 11.435], [1.582, 10.523, 12.358], [0.516, 1.5, 10.536], [3.041, 2.6, 10.112], [8.329, 1.712, 12.078], [6.099, 1.597, 9.248], [7.073, 1.446, 6.354], [10.377, 5.223, 7.849], [4.625, 1.343, 8.552], [3.629, 8.592, 6.208], [8.638, 4.863, 9.865], [6.535, 8.962, 6.204], [9.963, 1.967, 6.626], [4.356, 5.309, 8.468], [2.331, 9.269, 14.6], [9.2, 5.596, 5.529], [3.312, 3.964, 10.94], [3.089, 10.445, 10.214], [4.769, 8.076, 11.766], [9.647, 10.007, 9.271], [1.372, 5.433, 5.576], [4.016, 4.548, 5.457], [2.956, 5.472, 7.669], [5.168, 4.098, 7.743], [2.117, 0.875, 8.073], [8.196, 3.324, 11.994], [3.246, 7.139, 5.636], [9.157, 5.873, 8.702], [7.073, 0.986, 12.751], [4.514, 8.049, 23.386], [4.724, 6.651, 15.771], [1.017, 10.863, 23.341], [6.187, 10.766, 19.225], [3.028, 5.543, 16.975], [1.016, 4.243, 21.851], [4.517, 9.495, 21.864], [7.647, 4.18, 19.768], [6.269, 5.658, 21.37], [2.887, 5.355, 19.174], [7.986, 6.863, 19.406], [1.829, 6.97, 14.48], [4.516, 4.242, 21.854], [1.524, 2.506, 12.967], [1.901, 4.412, 11.631], [6.268, 10.908, 21.38], [1.016, 5.609, 23.326], [8.014, 10.862, 23.341], [8.018, 5.61, 23.326], [2.767, 5.657, 21.37], [0.794, 3.517, 16.171], [4.961, 10.603, 15.087], [2.744, 1.03, 19.415], [8.014, 2.805, 23.382], [6.6, 1.778, 17.795], [8.014, 8.05, 23.385], [2.987, 10.588, 17.702], [6.265, 6.905, 22.956], [0.385, 3.277, 18.124], [4.514, 2.803, 23.384], [1.016, 9.497, 21.867], [9.905, 10.818, 19.12], [3.259, 0.413, 14.162], [2.767, 3.128, 21.569], [9.766, 8.382, 21.575], [8.016, 9.496, 21.865], [9.765, 10.909, 21.385], [4.722, 1.182, 16.949], [6.265, 8.382, 21.574], [2.766, 10.909, 21.382], [9.765, 6.904, 22.956], [9.764, 1.661, 22.966], [2.766, 6.904, 22.956], [2.624, 3.241, 18.026], [9.843, 6.288, 19.123], [1.016, 2.805, 23.381], [7.639, 3.512, 17.938], [6.266, 1.658, 22.963], [1.282, 9.742, 19.686], [2.907, 8.514, 18.786], [0.936, 4.579, 19.63], [10.122, 9.87, 17.413], [10.009, 7.514, 17.597], [2.99, 1.755, 15.522], [4.592, 1.646, 19.046], [9.765, 3.13, 21.571], [4.52, 10.861, 23.338], [6.411, 5.031, 17.612], [4.517, 5.608, 23.327], [10.303, 5.789, 13.948], [0.331, 8.48, 15.61], [4.378, 9.67, 19.808], [6.196, 5.937, 19.303], [9.767, 5.657, 21.369], [6.264, 3.129, 21.57], [8.015, 4.244, 21.852], [2.767, 8.383, 21.574], [4.578, 4.517, 19.794], [2.729, 3.688, 16.104], [2.766, 1.66, 22.964], [8.062, 10.082, 19.658], [1.016, 8.049, 23.385], [1.606, 7.013, 19.2], [5.188, 8.59, 15.526], [1.743, 3.878, 12.883], [6.082, 3.878, 15.181], [5.619, 9.974, 17.506], [10.314, 8.625, 16.9], [4.994, 3.284, 15.734], [1.116, 5.869, 14.187], [4.306, 6.968, 19.058], [3.014, 7.919, 16.873], [8.943, 4.661, 14.87], [6.018, 4.708, 14.042], [9.447, 4.731, 17.853], [9.255, 2.055, 18.19], [7.39, 3.598, 15.626], [1.494, 8.258, 14.973], [0.895, 1.773, 19.411], [1.922, 4.644, 14.009], [3.6, 6.732, 16.528]]}, "run_times": ["melt and quench of 2 cells with the learned potential PET-MAD, 64 runs (163 atoms): 2,008 to 6,392 s each on 4 vCPUs (AMD EPYC, Intel Xeon).", "r²SCAN relaxation, 120 runs (163 atoms): 135 to 1,587 s each on 16 vCPUs (AMD EPYC, Intel Xeon).", "HSE06 single point, 3 runs (163 atoms): 745 to 1,022 s each on 16 vCPUs (Intel Xeon)."]}